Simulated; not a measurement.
{"formula": "Co3Sn4", "space_group": "C2/m", "property": "plasma frequency and Fermi velocity", "method": {"name": "r²SCAN", "program": "The DFT code and BoltzTraP2 26.3.1", "known_error": "In our tests on 28 metals, its plasma frequencies missed the measured ones by 13% in the median and were mostly too high, most of all in the magnets Fe and FeSn, at 1.7 and 2.6 times the measured."}, "notes": ["BoltzTraP2 interpolated the bands from 1667 irreducible k-points. The sums over the Fermi surface are at 300 K, without spin–orbit coupling. The plasma frequency is Drude's, unscreened. All electrons are taken to have one mean free path λ, which isn't calculated. Correlations that make electrons heavier are left out.", "These are the figures of the magnetic order that is given, and can change much with that order.", "The remaining notes are on the crystal's structure and ground state.", "r²SCAN puts the magnetic metals Cr, Fe and Co too low in energy beside many of their compounds, so one that has been made can seem unstable, most of all where that element is among its competing phases. r²SCAN puts grey tin, the reference for Sn, about 0.1 eV per atom too far below white tin, the metal (against the real difference in Mehl et al., arXiv:2010.07168). So a metal's formation energy can be about 0.1 eV too high for each Sn atom, as our fit to measured intermetallics also finds, with a wide scatter. That changes its energy above the hull only where elemental Sn is a competing phase.", "r²SCAN can give a metal moments that are too large, or that the real one lacks, and can choose the wrong order."], "values": {"plasma_frequency_eV": 2.83, "rms_fermi_velocity_1e5_m_per_s": 3.38, "resistivity_times_mean_free_path_1e-16_ohm_m2": 23.1, "lowest_plasma_frequency_eV": 1.81, "highest_plasma_frequency_eV": 3.81, "resistivity_times_mean_free_path_along_best_axis_1e-16_ohm_m2": 13.7, "resistivity_times_mean_free_path_along_worst_axis_1e-16_ohm_m2": 49.5}, "structure": {"cell": {"a": 12.385, "b": 3.99, "c": 5.271, "beta": 105.34}, "sites": [["Co", "2a", 0, 0, 0], ["Co", "4i", 0.2205, 0, 0.3632], ["Sn", "4i", 0.1692, 0, 0.8276], ["Sn", "4i", 0.4346, 0, 0.6961]], "relaxed_in": "r²SCAN", "starting_structure": "a calculated one from the Alexandria database"}, "ground_state": {"method": "r²SCAN", "program": "dft", "energy_above_hull_meV_per_atom": 70, "magnetic_order": "antiferromagnetic"}, "notes_on_the_results": {"notes": ["The plasma frequency is 3.81 eV along b, 2.51 normal to the ab plane and 1.81 along a, with a root mean square of 2.83.", "The resistivity times λ is 13.7 × 10⁻¹⁶ Ω m² along b, 27.3 at 3° from the normal to the ab plane and 49.5 at 3° from a, with a harmonic mean of 23.1."]}, "run_times": {"this_property": ["r²SCAN single point with band energies, 11 runs (14 atoms, 400 k-points, spin-polarised): from 28 s (bands at 88 k-points) to 68 s (bands at 320 k-points) on 16 vCPUs (AMD EPYC), summing to 9.7 min.", "BoltzTraP2, band interpolation and Boltzmann transport, 4 runs (14 atoms, 18 bands): from 4 s (88 irreducible k-points) to 15 s (1,667 irreducible k-points) on 4 vCPUs (AMD EPYC), summing to 28 s.", "Together these used 2.6 vCPU-hours."]}}